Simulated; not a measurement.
{"formula": "Pu2F5", "space_group": "Ibam", "property": "orbital make-up of the electronic states", "method": {"name": "r²SCAN+U (U = 1 eV on Pu), with Löwdin's projections of the states", "program": "dft", "known_error": "We haven't tested it with a U on an f shell, and without a U another choice of orbitals often changes a share by 10 to 60% of itself, and typically moves a centre by 0.1 eV, or by 0.3 for an early metal's d and 0.7 for a metal's p."}, "notes": ["The DFT code projects the states on free atoms' orbitals, made orthogonal by Löwdin's method, and our own script averages over energy, so counts and shares are approximate.", "A shell's centre is the mean energy of the middle 80% of its filled states, over all its element's atoms, and its marks are the means around their 10% and 90% points. Its count includes its share of the bonds, so a formally empty shell has one too.", "What a shell has below the lowest energy that is counted, as in the 2s bands of N, O and F, is left out, so its count can be short.", "Energies are from the Fermi level, and states are counted down to −12 eV. A shell may have gaps between its marks, so its centre is a mean and needn't be a level. Weight in a distant band can pull a mark far out, and the centre too.", "The U lowers the filled states of the shell that it acts on and raises the empty ones, so these figures depend on its size.", "In reality the 5f states of Pu are much changed by spin–orbit coupling and by correlation, which are left out, so their figures are only a rough guide.", "Densities of states are of both spins, and are converged to about 5%, except beside narrow peaks and in dips. Those at the Fermi level are averaged over about 0.1 eV, so beside a steep edge they take in its tail.", "The rest of the states lies in shells that aren't named, such as most elements' outer s, or in no orbital, as between the atoms. Most metals' empty p shells aren't projected on, so their neighbours' counts and shares take in part of that weight.", "The d shell of Pu is wide enough to take in part of the neighbours' states, so its weight in the filled states and at the Fermi level can be too high.", "The remaining notes are on the crystal's structure and ground state.", "The ground state's moments on plutonium are the spins alone, without the orbital moments that spin–orbit coupling brings. The real moments on plutonium, and their order, may be quite different, and in many such metals they vanish.", "r²SCAN+U can choose the wrong magnetic order, or give one to a crystal that really has none."], "caution": "The crystal's structure or ground state is in some doubt; see the notes after the results.", "values": {"filled_shells": {"Pu 6d": {"electrons_per_atom": 0.8, "centre_eV": -8.51, "lower_mark_eV": -9.3, "upper_mark_eV": -6.1}, "Pu 5f": {"electrons_per_atom": 5.6, "centre_eV": -1.52, "lower_mark_eV": -2.6, "upper_mark_eV": -0.6}, "F 2p": {"electrons_per_atom": 5.5, "centre_eV": -7.89, "lower_mark_eV": -9.1, "upper_mark_eV": -6.9}}, "states_at_the_fermi_level_per_eV_per_atom": 1.27, "mean_states_per_eV_per_atom_in_ranges_from_the_fermi_level": {"−1.5 to 0 eV": 0.48, "−0.3 to 0 eV": 0.48, "0 to 0.3 eV": 0.47, "0 to 1.5 eV": 0.29}, "shares_at_the_fermi_level_percent": {"Pu 5f": 95, "Pu 6d": 2, "F 2p": 2, "the rest": 1}, "states_at_the_fermi_level_per_eV_per_atom_of_its_element": {"Pu 6d": 0.11, "Pu 5f": 4.2, "F 2p": 0.038}}, "structure": {"cell": {"a": 6.077, "b": 12.036, "c": 5.258}, "sites": [["Pu", "8j", 0.2431, 0.3778, 0], ["F", "4a", 0, 0, 0.25], ["F", "8g", 0, 0.2405, 0.25], ["F", "8j", 0.1516, 0.5792, 0]], "relaxed_in": "r²SCAN+U (U = 1 eV on Pu)", "starting_structure": "a calculated one from the Alexandria database"}, "ground_state": {"method": "r²SCAN+U", "program": "dft", "energy_above_hull_meV_per_atom": 16, "magnetic_order": "antiferromagnetic", "kind_of_order_is_decided_in_this_method": false}, "notes_on_the_results": {"notes": ["Within 1.5 eV of the Fermi level the density of states, per eV and atom and averaged over about 0.1 eV, is highest (2.67) at −1.00 eV. It stays above half of that from −1.13 to −0.93 eV. Unaveraged, it is under 0.002, as in a gap or a very light band, from about −0.93 to −0.13 eV.", "The remaining notes are on the crystal's structure and ground state.", "The lowest calculated mixture of competing phases rests on the fitted energy of Pu, with which that metal's compounds can be off by 1 eV for each of its atoms. Alloys and other metal-rich compounds of Pu are left out in r²SCAN+U, and one of them might lower the mixture.", "The magnetic order is undecided, since the lowest states are too close to rank with confidence.", "The electrons with a U may settle in several states, and this is the lowest that a search found in this cell.", "The crystal comes out as a metal with its U, which suits insulators: a U favours moments, and an order of charges or orbitals that would open a gap can be missed."]}, "run_times": {"this_property": ["r²SCAN+U single point with density of states (14 atoms, 8×8×8 k-mesh, 14×14×14 k-mesh for the density of states, spin-polarised): 7.7 min on 16 vCPUs (Intel Xeon)."]}}